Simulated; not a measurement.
{"formula": "Ge", "space_group": "P4_2/mnm", "property": "electric field gradients and quadrupole couplings", "method": {"name": "r²SCAN", "program": "dft", "known_error": "In our tests on 74 crystals, 83 quadrupole couplings of various elements lay typically 10% from the measured ones, and within 25% four times in five, though small ones can be far off."}, "notes": ["The gradients are for atoms at rest. Vzz is the tensor's principal value of largest size. A coupling is the size of eQVzz/h, for the isotope's tabulated quadrupole moment Q (Stone, IAEA, INDC(NDS)-0833, 2021). A site's number counts its element's sites in the structure's order.", "The remaining notes are on the crystal's structure and ground state.", "The gap in r²SCAN is typically 20 to 30% too narrow, by our tests."], "caution": "Some of these results are doubtful; see the notes after them.", "values": {"sites": {"Ge1": {"Vzz_1e21_V_per_m2": 1.75, "asymmetry": 0.0, "Vzz_axis": "along c", "isotope": "73Ge", "quadrupole_coupling_size_MHz": 8.29, "highest_NQR_line_MHz": 1.38}, "Ge2": {"Vzz_1e21_V_per_m2": -1.71, "asymmetry": 0.9, "Vzz_axis": "at 57° to its shortest bond (to Ge)", "isotope": "73Ge", "quadrupole_coupling_size_MHz": 8.11, "highest_NQR_line_MHz": 1.26}}}, "structure": {"cell": {"a": 5.581, "c": 10.009}, "sites": [["Ge", "4d", 0, 0.5, 0.25], ["Ge", "8j", 0.1562, 0.1562, 0.1237]], "relaxed_in": "r²SCAN", "starting_structure": "a calculated one from the Open Quantum Materials Database"}, "ground_state": {"method": "r²SCAN", "program": "dft", "energy_above_hull_meV_per_atom": 112, "magnetic_order": "none"}, "notes_on_the_results": {"notes": ["By Löwdin's projections, Ge1's p orbital along the axis of Vzz holds 0.89 electrons, and the two across it 0.89 each on average; Ge2's p orbital along the axis of Vzz holds 0.88 electrons, and the two across it 0.89 each on average. These counts move charge from anions to cations, so they compare only between sites with like neighbours, and to about 0.03 electron. In our tests an imbalance of under 0.2 electron followed the gradient poorly.", "Where the asymmetry is near 1, Vzz's sign and axis say little.", "The remaining notes are on the crystal's structure and ground state.", "Another structure of this formula, a measured one (COD 9011999) in space group Fd-3m, lies 111 meV per atom below the crystal."]}, "run_times": {"this_property": ["r²SCAN single point with electric field gradients (12 atoms, 128 k-points): 22 s on 4 vCPUs (Intel Xeon).", "r²SCAN single point (12 atoms, 128 k-points): 44 s on 4 vCPUs (Intel Xeon).", "Together these used 4.4 vCPU-minutes."]}}